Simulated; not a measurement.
{"formula": "Y3NiAl", "space_group": "Pnma", "property": "relaxed structure and formation energy", "method": {"name": "r²SCAN", "program": "dft", "known_error": "On alloys and other crystals with few anions or none in our tests, it missed measured formation enthalpies by 0.05 eV per atom and volumes by 1.5% on average. Its competing phases and elements may have used any of our builds. Put on one zero, their energies agreed within 0.13 meV per atom in nine of ten, but about one magnetic run in fifty ended in another state."}, "notes": ["A learned potential took the relaxation's first steps, and DFT finished it. No distortion of lower symmetry was looked for, except any that an order of spins or orbitals brings, so the crystal may be unstable against one.", "The hull is built from a list of measured and predicted phases of these elements, in the same method. Most of those were relaxed by a learned potential and then loosely by DFT, which in a few left the potential's cell as it was.", "In our tests the cohesive energies of 22 transition metals missed by 0.4 eV per atom on average, and a compound carries its elements' errors in proportion.", "The states at the Fermi level are averaged over about 0.1 eV.", "A label such as Y1 counts that element's sites, in the structure's order.", "The formation energy is relative to hcp Y (ferromagnetic in r²SCAN, unlike the real metal; the moments lower that metal by about 40 meV per Y atom), ferromagnetic fcc Ni and fcc Al.", "Our list of phases has no other structure of this formula, so none was compared."], "structure": {"cell": {"a": 11.458, "b": 3.785, "c": 11.314}, "sites": [["Y", "4c", 0.0362, 0.25, 0.119], ["Y", "4c", 0.3131, 0.25, 0.197], ["Y", "4c", 0.4193, 0.25, 0.884], ["Ni", "4c", 0.1457, 0.25, 0.8855], ["Al", "4c", 0.2724, 0.25, 0.4902]], "relaxed_in": "r²SCAN", "before_relaxation": {"source": "a calculated one from the Alexandria database", "space_group": "Pnma", "cell": {"a": 11.461, "b": 3.79, "c": 11.33}, "sites": [["Y", "4c", 0.0375, 0.25, 0.119], ["Y", "4c", 0.3142, 0.25, 0.1956], ["Y", "4c", 0.4199, 0.25, 0.8822], ["Ni", "4c", 0.1443, 0.25, 0.8829], ["Al", "4c", 0.2711, 0.25, 0.4896]]}}, "values": {"formation_energy_eV_per_atom": -0.302, "energy_above_hull_meV_per_atom": 69, "cohesive_energy_eV_per_atom": 4.42, "band_gap_eV": 0.0, "states_at_fermi_level_per_eV_per_atom": 0.82, "unenhanced_sommerfeld_coefficient_mJ_per_K2_per_mol_of_atoms": 1.92, "density_g_per_cm3": 4.77, "volume_Å3_per_atom": 24.53, "magnetic_order": "none", "dimensions_of_bonding": 3, "is_polar": false, "nearest_neighbours_Å": {"Ni–Al": 2.42, "Y–Ni": 2.82}, "neighbours": {"Y1": "3 Ni (2 at 2.82 and 1 at 2.92 Å), 3 Al (2 at 3.24 and 1 at 3.26 Å) and 6 Y at 3.29 to 3.58 Å", "Y2": "2 Ni at 2.89 Å, 3 Al (2 at 3.16 and 1 at 3.35 Å) and 9 Y (2 at 3.29 to 3.30 and 7 at 3.72 to 3.89 Å)", "Y3": "1 Ni at 3.14 Å, 2 Al at 3.14 Å and 11 Y at 3.58 to 3.89 Å", "Ni": "2 Al at 2.42 Å (103° apart) and 6 Y at 2.82 to 3.14 Å", "Al": "2 Ni at 2.42 Å (103° apart) and 8 Y at 3.14 to 3.35 Å"}, "shortest_distances_of_other_pairs_Å": {"Ni–Ni": 3.78, "Al–Al": 3.78}, "lowest_mixture_of_other_formulas": [{"formula": "Y4NiAl", "space_group": "F-43m", "share_of_atoms": 0.45, "formation_energy_eV_per_atom": -0.316, "structure_is_by_analogy": true}, {"formula": "Y8NiAl3", "space_group": "P6_3mc", "share_of_atoms": 0.3, "formation_energy_eV_per_atom": -0.332, "structure_is_by_analogy": true}, {"formula": "Y2Ni2Al", "space_group": "Immm", "share_of_atoms": 0.25, "formation_energy_eV_per_atom": -0.519, "structure_is_from": "the Materials Project"}], "energy_above_that_mixture_meV_per_atom": 69}, "notes_on_the_results": {"notes": ["No lower state came from starting with parallel or opposed spins."]}, "run_times": {"relaxation_and_ground_state": ["The learned potential PET-OMat, first guess at the structure, which DFT may not use (20 atoms): 10 s on 4 vCPUs (AMD EPYC).", "r²SCAN single point, 2 runs (20 atoms): 30 s (84 k-points, light settings) and 69 s (20 k-points, spin-polarised) on 4 vCPUs (Intel Xeon).", "r²SCAN single point, 19 runs: from 12 s (20 atoms, 84 k-points, spin-polarised, light settings) to 2.2 min (40 atoms, 54 k-points, spin-polarised, light settings) on 16 vCPUs, summing to 14 min.", "r²SCAN relaxation (20 atoms, 90 k-points, 6 steps): 21 s on 16 vCPUs (Intel Xeon).", "r²SCAN single point with band energies (20 atoms, 108 k-points, bands at 87 k-points): 54 s on 16 vCPUs (Intel Xeon).", "Together these used 4.2 vCPU-hours."]}}